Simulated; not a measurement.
{"formula": "AgZn2InTe4", "space_group": "I-42m", "property": "relaxed structure and formation energy", "method": {"name": "r²SCAN+rVV10", "program": "dft", "known_error": "On compounds with a large volume per atom in our tests, it missed measured formation enthalpies by 0.06 eV per atom and volumes by 1.7% on average. Its competing phases and elements may have used one too. Put on one zero, their energies agreed within 0.13 meV per atom in nine of ten, but about one magnetic run in fifty ended in another state."}, "notes": ["A learned potential took the relaxation's first steps, and DFT finished it. No distortion of lower symmetry was looked for, except any that an order of spins or orbitals brings, so the crystal may be unstable against one.", "The values with spin–orbit coupling rest on a further run, with no atom moved. All the others leave it out.", "The hull is built from a list of measured and predicted phases of these elements, in the same method. Most of those were relaxed by a learned potential and then loosely by DFT, which in a few left the potential's cell as it was.", "In our tests the cohesive energies of 22 transition metals missed by 0.4 eV per atom on average, and a compound carries its elements' errors in proportion.", "The formation energy is relative to fcc Ag, hcp Zn, fcc In and trigonal Te.", "Our list of phases has no other structure of this formula, so none was compared.", "The relaxed crystal is itself among the listed phases, one from the Materials Project.", "r²SCAN+rVV10 puts Cu's and Ag's filled d levels too high, so such a compound's gap is typically 0.6 to 1.1 eV too narrow, and can close.", "With spin–orbit coupling a gap in r²SCAN+rVV10 is usually too narrow, so it needn't be nearer the real one than the gap without."], "structure": {"cell": {"a": 6.259, "c": 12.526}, "sites": [["Ag", "2a", 0, 0, 0], ["Zn", "4d", 0, 0.5, 0.25], ["In", "2b", 0, 0, 0.5], ["Te", "8i", 0.2472, 0.2472, 0.1335]], "relaxed_in": "r²SCAN+rVV10", "before_relaxation": {"source": "a calculated one from the Materials Project", "space_group": "I-42m", "cell": {"a": 6.379, "c": 12.69}, "sites": [["Ag", "2a", 0, 0, 0], ["Zn", "4d", 0, 0.5, 0.25], ["In", "2b", 0, 0, 0.5], ["Te", "8i", 0.2467, 0.2467, 0.1329]]}}, "values": {"formation_energy_eV_per_atom": -0.42, "energy_above_hull_meV_per_atom": 10, "cohesive_energy_eV_per_atom": 2.82, "band_gap_eV": 1.08, "gap_is_direct": true, "least_direct_gap_eV": 1.08, "density_g_per_cm3": 5.85, "volume_Å3_per_atom": 30.67, "magnetic_order": "none", "formation_energy_with_spin_orbit_eV_per_atom": -0.412, "band_gap_with_spin_orbit_eV": 0.84, "least_direct_gap_with_spin_orbit_eV": 0.84, "dimensions_of_bonding": 3, "is_polar": false, "nearest_neighbours_Å": {"Zn–Te": 2.65, "Ag–Te": 2.75, "In–Te": 2.79}, "neighbours": {"Ag": "4 Te at 2.75 Å [AgTe₄ tetrahedron, angles 105 to 112°]", "Zn": "4 Te at 2.65 Å [ZnTe₄ tetrahedron]", "In": "4 Te at 2.79 Å [InTe₄ tetrahedron]", "Te": "2 Zn at 2.65 Å, 1 Ag at 2.75 Å and 1 In at 2.79 Å"}, "lowest_mixture_of_other_formulas": [{"formula": "ZnTe", "space_group": "F-43m", "share_of_atoms": 0.5, "formation_energy_eV_per_atom": -0.534, "structure_is_from": "the Materials Project"}, {"formula": "AgInTe2", "space_group": "I-42d", "share_of_atoms": 0.5, "formation_energy_eV_per_atom": -0.325, "structure_is_from": "the Materials Project"}], "energy_above_that_mixture_meV_per_atom": 10}, "notes_on_the_results": {"notes": ["Through its 4 Te, Ag shares corners with 8 Zn and 4 In. Through its 4 Te, Zn shares corners with 4 Ag, 4 Zn (Zn–Te–Zn 113°) and 4 In. Through its 4 Te, In shares corners with 4 Ag and 8 Zn.", "No moments survive from a start with parallel spins.", "The band gap is direct, at Γ."]}, "run_times": {"relaxation_and_ground_state": ["r²SCAN+rVV10 single point, 3 runs (8 atoms): from 11 s (147 k-points) to 15 s (36 k-points, spin-polarised) on 4 vCPUs (Intel Xeon), summing to 38 s.", "r²SCAN+rVV10 relaxation (8 atoms, 36 k-points, 5 steps): 4 s on one H100 GPU.", "r²SCAN+rVV10 single point with band energies, 2 runs (8 atoms, 36 k-points): 8 s (bands at 10 k-points) and 9 s (bands at 39 k-points) on 4 vCPUs.", "r²SCAN+rVV10+SOC single point with band energies (8 atoms, 32 k-points, bands at 8 k-points): 30 s on 4 vCPUs (Intel Xeon Platinum 8488C).", "r²SCAN+rVV10+SOC single point with band energies (8 atoms, 32 k-points, with a search for the band edges over many further k-points): 7 s on 16 vCPUs (AMD EPYC).", "Together these used 7.5 vCPU-minutes and 4 s of an H100."]}}